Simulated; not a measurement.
{"formula": "RbPaBi2", "space_group": "R-3m", "property": "relaxed structure and formation energy", "method": {"name": "r²SCAN+rVV10", "program": "dft", "known_error": "On compounds of Pa to Cm in our tests, with or without rVV10, it missed over 50 measured formation enthalpies by 0.07 to 0.08 eV per atom and 147 volumes by 2.2% on average. Its competing phases and elements may have used any of our builds. Put on one zero, their energies agreed within 0.13 meV per atom in nine of ten, but about one magnetic run in fifty ended in another state."}, "notes": ["A learned potential took the relaxation's first steps, and DFT finished it. No distortion of lower symmetry was looked for, except any that an order of spins or orbitals brings, so the crystal may be unstable against one.", "The values with spin–orbit coupling rest on a further run, with no atom moved. All the others leave it out. With Pa to Cm we haven't tested the coupling's effect on the formation energy against measurement, and it can differ much between functionals and between programs.", "The hull is built from a list of measured and predicted phases of these elements, in the same method. Most of those were relaxed by a learned potential and then loosely by DFT, which in a few left the potential's cell as it was.", "In our tests the cohesive energies of Th to Cm missed by up to 1 eV per atom.", "Without spin–orbit coupling, which lowers free atoms of Tl, Pb, Bi and Po, the cohesive energy is too high.", "The formation energy is relative to bcc Rb, tetragonal Pa and rhombohedral Bi.", "Our list of phases has no other structure of this formula, so none was compared.", "Few compounds of Pa have been made, so a missing competing phase is likelier than usual.", "Protactinium has no stable isotope, so this crystal is radioactive.", "Its two gaps alone don't show whether spin–orbit coupling has inverted the bands.", "Without spin–orbit coupling, the gap in r²SCAN+rVV10 of a compound of Pb, Bi or Po can be far wider than the real one, as it is in PbTe and Bi₂Te₃.", "With spin–orbit coupling a gap in r²SCAN+rVV10 is usually too narrow, unless the bands are inverted, so it needn't be nearer the real one than the gap without."], "structure": {"cell": {"a": 4.614, "c": 25.447}, "sites": [["Rb", "3a", 0, 0, 0], ["Pa", "3b", 0, 0, 0.5], ["Bi", "6c", 0, 0, 0.2309]], "relaxed_in": "r²SCAN+rVV10", "before_relaxation": {"source": "a calculated one from the Alexandria database", "space_group": "R-3m", "cell": {"a": 4.67, "c": 25.875}, "sites": [["Rb", "3a", 0, 0, 0], ["Pa", "3b", 0, 0, 0.5], ["Bi", "6c", 0, 0, 0.2296]]}}, "values": {"formation_energy_eV_per_atom": -0.384, "energy_above_hull_meV_per_atom": 3, "cohesive_energy_eV_per_atom": 3.58, "band_gap_eV": 0.87, "gap_is_direct": false, "least_direct_gap_eV": 0.92, "density_g_per_cm3": 7.8, "volume_Å3_per_atom": 39.09, "magnetic_order": "none", "formation_energy_with_spin_orbit_eV_per_atom": -0.427, "band_gap_with_spin_orbit_eV": 0.61, "least_direct_gap_with_spin_orbit_eV": 0.63, "dimensions_of_bonding": 3, "is_polar": false, "nearest_neighbours_Å": {"Pa–Bi": 3.12, "Rb–Bi": 3.73}, "neighbours": {"Rb": "6 Bi at 3.73 Å and 6 Rb at 4.61 Å", "Pa": "6 Bi at 3.12 Å [octahedron, angles 85 to 95°]", "Bi": "3 Pa at 3.12 Å and 3 Rb at 3.73 Å"}, "lowest_mixture_of_other_formulas": [{"formula": "Pa3Bi4", "space_group": "I-43d", "share_of_atoms": 0.583, "formation_energy_eV_per_atom": -0.32, "structure_is_by_analogy": true}, {"formula": "RbBi", "space_group": "P2_1/c", "share_of_atoms": 0.25, "formation_energy_eV_per_atom": -0.483, "structure_is_from": "the Materials Project"}, {"formula": "Rb3Bi", "space_group": "Fm-3m", "share_of_atoms": 0.167, "formation_energy_eV_per_atom": -0.48, "structure_is_from": "the Materials Project"}], "energy_above_that_mixture_meV_per_atom": 3}, "notes_on_the_results": {"notes": ["No moments survive from a start with parallel spins.", "The band gap is indirect, from a point near k = (0.15, 0.15, 0) to the zone-boundary point k = (0, 0, 1.5). The least direct gap lies at Γ. Here k is in the reciprocal axes of the conventional cell."]}, "run_times": {"relaxation_and_ground_state": ["The learned potential PET-MAD, first guess at the structure, which DFT may not use (4 atoms): 15 s on 4 vCPUs (AMD EPYC).", "r²SCAN+rVV10 single point, 3 runs (4 atoms): from 9 s (100 k-points) to 14 s (256 k-points) on 4 vCPUs (Intel Xeon), summing to 35 s.", "r²SCAN+rVV10 relaxation, 2 runs (4 atoms): 16 s (256 k-points, 2 steps) and 22 s (196 k-points, 6 steps) on 4 vCPUs (Intel Xeon).", "r²SCAN+rVV10 single point with band energies, 2 runs (4 atoms, 196 k-points): 14 s (bands at 35 k-points) and 23 s (bands at 98 k-points) on 4 vCPUs (Intel Xeon).", "r²SCAN+rVV10+SOC single point with band energies (4 atoms, 100 k-points, bands at 10 k-points): 20 s on 4 vCPUs (Intel Xeon).", "r²SCAN+rVV10+SOC single point with band energies (4 atoms, 100 k-points, with a search for the band edges over many further k-points): 9 s on 16 vCPUs (Intel Xeon).", "Together these used 12 vCPU-minutes."]}}